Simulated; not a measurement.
{"formula": "InRhO3", "space_group": "Pnma", "property": "infrared spectrum", "method": {"name": "r²SCAN, from the harmonic vibrations at Γ and the Born charges", "program": "dft", "known_error": "In our tests of r²SCAN on 200 measured infrared and Raman lines of 41 crystals, half of the frequencies were within 1.6% and nine in ten within 7%, soft ones worst, but no intensity was compared with a measurement."}, "notes": ["By symmetry, the optical modes are 7Ag + 5B1g + 7B2g + 5B3g, seen in Raman spectra alone; 9B1u + 7B2u + 9B3u, seen in infrared spectra alone; and 8Au, seen in neither.", "Only a few kinds of bond are examined in naming a mode's motion, so it may also stretch others.", "The lines are at their harmonic, transverse frequencies. Stability away from Γ wasn't calculated. Intensities are areas, averaged over directions and for a mole of the formula as it's written. A relative one has the largest as 100, and is null where symmetry forbids the line. Brackets give the direction of the field that is absorbed. Only the main shares of the kinetic energy are given.", "The remaining notes are on the crystal's structure and ground state.", "A real form can lie above another if it is made at high pressure or temperature. DFT can also misrank two forms, as r²SCAN puts rutile above anatase, and hcp Co above bcc.", "The gap of an oxide of Zn, Cd, In or tetravalent Sn in r²SCAN is often half the real one."], "caution": "Some of these results are doubtful; see the notes after them.", "values": {"infrared_active_lines": 25, "strongest_line_cm-1": 599, "its_intensity_km_per_mol": 504, "total_intensity_km_per_mol": 2668, "highest_polar_longitudinal_frequency_cm-1": 691, "lines": [{"frequency_cm-1": 22, "symmetry": "B1g", "relative_intensity": null, "raman_active": true, "kinetic_energy": "O 69%, In 31%"}, {"frequency_cm-1": 73, "symmetry": "Au", "relative_intensity": null, "raman_active": false, "kinetic_energy": "In 69%, O 19%"}, {"frequency_cm-1": 74, "symmetry": "B2u (∥ b)", "relative_intensity": 23, "raman_active": false, "kinetic_energy": "O 62%, Rh 22%, In 15%", "motion": "stretches In–O"}, {"frequency_cm-1": 113, "symmetry": "Ag", "relative_intensity": null, "raman_active": true, "kinetic_energy": "In 90%"}, {"frequency_cm-1": 116, "symmetry": "B3g", "relative_intensity": null, "raman_active": true, "kinetic_energy": "In 89%"}, {"frequency_cm-1": 117, "symmetry": "B2g", "relative_intensity": null, "raman_active": true, "kinetic_energy": "In 93%"}, {"frequency_cm-1": 132, "symmetry": "B3u (∥ a)", "relative_intensity": 2, "raman_active": false, "kinetic_energy": "In 75%, Rh 20%"}, {"frequency_cm-1": 152, "symmetry": "B1u (∥ c)", "relative_intensity": 0, "raman_active": false, "kinetic_energy": "In 71%, Rh 24%"}, {"frequency_cm-1": 154, "symmetry": "Au", "relative_intensity": null, "raman_active": false, "kinetic_energy": "Rh 72%"}, {"frequency_cm-1": 156, "symmetry": "Ag", "relative_intensity": null, "raman_active": true, "kinetic_energy": "In 74%, O 26%"}, {"frequency_cm-1": 165, "symmetry": "B2u (∥ b)", "relative_intensity": 22, "raman_active": false, "kinetic_energy": "Rh 62%, In 23%, O 15%"}, {"frequency_cm-1": 171, "symmetry": "Au", "relative_intensity": null, "raman_active": false, "kinetic_energy": "Rh 73%, O 20%"}, {"frequency_cm-1": 180, "symmetry": "B1u (∥ c)", "relative_intensity": 27, "raman_active": false, "kinetic_energy": "In 53%, Rh 36%"}, {"frequency_cm-1": 198, "symmetry": "B1g", "relative_intensity": null, "raman_active": true, "kinetic_energy": "In 61%, O 39%", "motion": "stretches In–O"}, {"frequency_cm-1": 199, "symmetry": "B3u (∥ a)", "relative_intensity": 15, "raman_active": false, "kinetic_energy": "In 46%, Rh 46%"}, {"frequency_cm-1": 199, "symmetry": "B2g", "relative_intensity": null, "raman_active": true, "kinetic_energy": "In 97%"}, {"frequency_cm-1": 203, "symmetry": "B2u (∥ b)", "relative_intensity": 0, "raman_active": false, "kinetic_energy": "Rh 50%, O 38%"}, {"frequency_cm-1": 219, "symmetry": "Au", "relative_intensity": null, "raman_active": false, "kinetic_energy": "O 80%", "motion": "stretches In–O"}, {"frequency_cm-1": 230, "symmetry": "B3u (∥ a)", "relative_intensity": 0, "raman_active": false, "kinetic_energy": "Rh 84%"}, {"frequency_cm-1": 237, "symmetry": "B3g", "relative_intensity": null, "raman_active": true, "kinetic_energy": "O 91%", "motion": "stretches In–O"}, {"frequency_cm-1": 242, "symmetry": "Ag", "relative_intensity": null, "raman_active": true, "kinetic_energy": "O 76%, In 24%", "motion": "stretches In–O"}, {"frequency_cm-1": 244, "symmetry": "B1u (∥ c)", "relative_intensity": 0, "raman_active": false, "kinetic_energy": "Rh 98%"}, {"frequency_cm-1": 272, "symmetry": "B3u (∥ a)", "relative_intensity": 8, "raman_active": false, "kinetic_energy": "O 75%, Rh 19%", "motion": "stretches In–O"}, {"frequency_cm-1": 288, "symmetry": "Au", "relative_intensity": null, "raman_active": false, "kinetic_energy": "Rh 93%"}, {"frequency_cm-1": 296, "symmetry": "B1u (∥ c)", "relative_intensity": 0, "raman_active": false, "kinetic_energy": "Rh 58%, In 23%, O 18%"}, {"frequency_cm-1": 298, "symmetry": "B2u (∥ b)", "relative_intensity": 3, "raman_active": false, "kinetic_energy": "Rh 85%"}, {"frequency_cm-1": 306, "symmetry": "B3u (∥ a)", "relative_intensity": 8, "raman_active": false, "kinetic_energy": "Rh 52%, O 28%, In 19%"}, {"frequency_cm-1": 335, "symmetry": "B1u (∥ c)", "relative_intensity": 19, "raman_active": false, "kinetic_energy": "O 79%, Rh 15%", "motion": "stretches In–O"}, {"frequency_cm-1": 337, "symmetry": "B2g", "relative_intensity": null, "raman_active": true, "kinetic_energy": "O 96%", "motion": "stretches In–O"}, {"frequency_cm-1": 363, "symmetry": "Ag", "relative_intensity": null, "raman_active": true, "kinetic_energy": "O 94%", "motion": "stretches In–O"}, {"frequency_cm-1": 423, "symmetry": "B2g", "relative_intensity": null, "raman_active": true, "kinetic_energy": "O 98%"}, {"frequency_cm-1": 429, "symmetry": "B3u (∥ a)", "relative_intensity": 18, "raman_active": false, "kinetic_energy": "O 90%", "motion": "stretches In–O"}, {"frequency_cm-1": 455, "symmetry": "Au", "relative_intensity": null, "raman_active": false, "kinetic_energy": "O 84%, Rh 16%", "motion": "stretches Rh–O"}, {"frequency_cm-1": 460, "symmetry": "B2u (∥ b)", "relative_intensity": 80, "raman_active": false, "kinetic_energy": "O 90%", "motion": "stretches Rh–O"}, {"frequency_cm-1": 461, "symmetry": "B1g", "relative_intensity": null, "raman_active": true, "kinetic_energy": "O 95%", "motion": "stretches In–O and Rh–O"}, {"frequency_cm-1": 478, "symmetry": "B3g", "relative_intensity": null, "raman_active": true, "kinetic_energy": "O 99%", "motion": "stretches Rh–O"}, {"frequency_cm-1": 488, "symmetry": "Ag", "relative_intensity": null, "raman_active": true, "kinetic_energy": "O 96%", "motion": "stretches In–O"}, {"frequency_cm-1": 492, "symmetry": "B1u (∥ c)", "relative_intensity": 3, "raman_active": false, "kinetic_energy": "O 90%"}, {"frequency_cm-1": 519, "symmetry": "B1g", "relative_intensity": null, "raman_active": true, "kinetic_energy": "O 98%", "motion": "stretches Rh–O"}, {"frequency_cm-1": 519, "symmetry": "B3g", "relative_intensity": null, "raman_active": true, "kinetic_energy": "O 99%", "motion": "stretches Rh–O"}, {"frequency_cm-1": 536, "symmetry": "Ag", "relative_intensity": null, "raman_active": true, "kinetic_energy": "O 98%", "motion": "stretches In–O"}, {"frequency_cm-1": 538, "symmetry": "B2g", "relative_intensity": null, "raman_active": true, "kinetic_energy": "O 98%", "motion": "stretches In–O"}, {"frequency_cm-1": 543, "symmetry": "B2u (∥ b)", "relative_intensity": 29, "raman_active": false, "kinetic_energy": "O 85%", "motion": "stretches Rh–O"}, {"frequency_cm-1": 544, "symmetry": "B3u (∥ a)", "relative_intensity": 25, "raman_active": false, "kinetic_energy": "O 90%", "motion": "stretches In–O"}, {"frequency_cm-1": 559, "symmetry": "Au", "relative_intensity": null, "raman_active": false, "kinetic_energy": "O 87%", "motion": "stretches In–O and Rh–O"}, {"frequency_cm-1": 561, "symmetry": "B2g", "relative_intensity": null, "raman_active": true, "kinetic_energy": "O 98%", "motion": "stretches In–O"}, {"frequency_cm-1": 563, "symmetry": "B1u (∥ c)", "relative_intensity": 4, "raman_active": false, "kinetic_energy": "O 98%", "motion": "stretches In–O"}, {"frequency_cm-1": 582, "symmetry": "Au", "relative_intensity": null, "raman_active": false, "kinetic_energy": "O 90%", "motion": "stretches Rh–O"}, {"frequency_cm-1": 588, "symmetry": "B3u (∥ a)", "relative_intensity": 44, "raman_active": false, "kinetic_energy": "O 88%", "motion": "stretches Rh–O"}, {"frequency_cm-1": 599, "symmetry": "B1u (∥ c)", "relative_intensity": 100, "raman_active": false, "kinetic_energy": "O 81%, Rh 18%", "motion": "stretches Rh–O"}, {"frequency_cm-1": 602, "symmetry": "B2u (∥ b)", "relative_intensity": 9, "raman_active": false, "kinetic_energy": "O 82%, Rh 18%", "motion": "stretches Rh–O"}, {"frequency_cm-1": 626, "symmetry": "B1u (∥ c)", "relative_intensity": 10, "raman_active": false, "kinetic_energy": "O 97%", "motion": "stretches In–O and Rh–O"}, {"frequency_cm-1": 633, "symmetry": "B3g", "relative_intensity": null, "raman_active": true, "kinetic_energy": "O 100%", "motion": "stretches Rh–O"}, {"frequency_cm-1": 634, "symmetry": "B1g", "relative_intensity": null, "raman_active": true, "kinetic_energy": "O 100%", "motion": "stretches Rh–O"}, {"frequency_cm-1": 643, "symmetry": "B3u (∥ a)", "relative_intensity": 79, "raman_active": false, "kinetic_energy": "O 86%", "motion": "stretches Rh–O and In–O"}, {"frequency_cm-1": 650, "symmetry": "Ag", "relative_intensity": null, "raman_active": true, "kinetic_energy": "O 100%", "motion": "stretches Rh–O"}, {"frequency_cm-1": 653, "symmetry": "B2g", "relative_intensity": null, "raman_active": true, "kinetic_energy": "O 100%", "motion": "stretches Rh–O"}]}, "structure": {"cell": {"a": 5.435, "b": 7.729, "c": 5.255}, "sites": [["In", "4c", 0.0646, 0.25, 0.4744], ["Rh", "4a", 0, 0, 0], ["O", "4c", 0.431, 0.25, 0.6374], ["O", "8d", 0.1983, 0.5775, 0.695]], "relaxed_in": "r²SCAN", "starting_structure": "a calculated one from the Materials Project"}, "ground_state": {"method": "r²SCAN", "program": "dft", "energy_above_hull_meV_per_atom": 47, "magnetic_order": "none"}, "notes_on_the_results": {"notes": ["The Born charges, as means over directions and each element's atoms, are 3.57 for In, 2.03 for Rh and −1.87 for O. A line's dipole needn't follow from the mean Born charges, since their principal values run from 1.43 to 2.82 for Rh and from −2.87 to −1.02 for O.", "The lowest vibration at Γ, at 22 cm⁻¹, is too near zero to tell whether the crystal would distort.", "The remaining notes are on the crystal's structure and ground state.", "Another structure of this formula, one from the Materials Project in space group P2_1/c, lies 30 meV per atom below the crystal."]}, "run_times": {"this_property": ["r²SCAN DFPT Γ-point phonons, permittivity and Born charges with their ground state (20 atoms, 96 k-points, further k-points of its own for the field's response): 3.1 min on 16 vCPUs (AMD EPYC).", "r²SCAN DFPT Γ-point phonons with their ground state (20 atoms, 392 k-points): 4.5 min on 16 vCPUs (AMD EPYC).", "Together these used 2.0 vCPU-hours."]}}